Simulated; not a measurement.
{"formula": "Y4Au2Zn", "space_group": "R-3m", "property": "Mössbauer parameters", "of": {"nucleus": "197Au"}, "method": {"name": "r²SCAN", "program": "dft", "known_error": "Those of linear gold(I) were 11 to 38% too small, and those of square-planar gold(III) up to 1.9 mm/s off, most of all where the measured one is near zero."}, "notes": ["Spin–orbit coupling is left out, which can move the gradients at and beside Au. In our tests it moved some heavy elements' by next to nothing, and Bi's in Bi₂Se₃ by over half.", "The line was fitted to shifts from −1.47 to +2.45 mm/s, so one outside that range may be further off."], "structure": {"cell": {"a": 5.01, "c": 24.524}, "sites": [["Y", "6c", 0, 0, 0.1258], ["Y", "6c", 0, 0, 0.3765], ["Au", "6c", 0, 0, 0.2492], ["Zn", "3a", 0, 0, 0]], "relaxed_in": "r²SCAN", "starting_structure": "a calculated one from the Alexandria database"}, "values": {"sites": {"Au": {"isomer_shift_mm_per_s": null, "quadrupole_splitting_mm_per_s": -0.06, "Vzz_1e21_V_per_m2": -0.54, "asymmetry": 0, "Vzz_axis": "along c (towards a neighbouring Y)"}}}, "ground_state": {"method": "r²SCAN", "program": "dft", "energy_above_hull_meV_per_atom": 91, "magnetic_order": "none"}, "notes_on_the_results": {"notes": ["The parameters are for atoms at rest. Velocities are for the γ ray of 77.3 keV. The splitting has the sign of eQVzz, for the ground level's tabulated quadrupole moment Q of +547 mb (Stone, IAEA, INDC(NDS)-0833, 2021).", "At Au the isomer shift comes out as +6.18 mm/s.", "By Löwdin's projections in the DFT code, Au's d orbitals hold 9.54 electrons, and dxy + dx²−y² − (dxz + dyz)/2 − dz² is 0.00, with z along the axis of Vzz. These counts move charge from anions to cations, so they compare only between sites with like neighbours, and to about 0.03 electron. A positive imbalance makes Vzz more positive, but uneven p orbitals, which aren't counted, often outweigh it.", "The isomer shift is against a source in Pt, from the density at the nucleus by a straight line that is fitted to the measured shifts of 12 sites. It misses those by nearly a fifth of their range, so the shift isn't given as a value."]}, "run_times": {"this_property": ["r²SCAN single point with electric field gradients (7 atoms, 2,048 k-points): 1.9 min on 4 vCPUs (Intel Xeon).", "r²SCAN single point with electric field gradients on a coarser k-mesh as a check (7 atoms, 1,323 k-points): 66 s on 4 vCPUs (Intel Xeon).", "r²SCAN single point (7 atoms, 500 k-points): 20 s on 4 vCPUs (AMD EPYC).", "Together these used 14 vCPU-minutes."]}}